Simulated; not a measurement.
{"formula": "MgCdSn2P4", "space_group": "I-4", "property": "Mössbauer parameters", "of": {"nucleus": "119Sn"}, "method": {"name": "r²SCAN+rVV10", "program": "dft", "known_error": "In our tests its isomer shifts missed 27 measured ones by 0.12 mm/s on average, and its splittings were typically a quarter off, and too large for tin(II)."}, "notes": ["The parameters are for atoms at rest. The splitting has the sign of eQVzz, for the excited nucleus's tabulated quadrupole moment Q of −132 mb (Stone, IAEA, INDC(NDS)-0833, 2021). A site's number counts its element's sites in the structure's order.", "The isomer shift is against CaSnO₃ or SnO₂, from the density at the nucleus by a straight line that is fitted to measured shifts. How well it ranks similar crystals hasn't been tested.", "Spin–orbit coupling is left out, which can move the gradients at and beside Sn. In our tests it moved some heavy elements' by next to nothing, and Bi's in Bi₂Se₃ by over half.", "The remaining notes are on the crystal's structure and ground state.", "The gap in r²SCAN+rVV10 is typically 20 to 30% too narrow, by our tests."], "structure": {"cell": {"a": 5.9, "c": 11.491}, "sites": [["Mg", "2a", 0, 0, 0], ["Cd", "2c", 0, 0.5, 0.25], ["Sn", "2b", 0, 0, 0.5], ["Sn", "2d", 0, 0.5, 0.75], ["P", "8g", 0.2447, 0.2529, 0.6236]], "relaxed_in": "r²SCAN+rVV10", "starting_structure": "a calculated one from the Open Quantum Materials Database"}, "values": {"sites": {"Sn1": {"isomer_shift_mm_per_s": 1.58, "quadrupole_splitting_mm_per_s": -0.03, "Vzz_1e21_V_per_m2": 0.34, "asymmetry": 0, "Vzz_axis": "along c"}, "Sn2": {"isomer_shift_mm_per_s": 1.58, "quadrupole_splitting_mm_per_s": 0.03, "Vzz_1e21_V_per_m2": -0.33, "asymmetry": 0, "Vzz_axis": "along c"}}, "mean_isomer_shift_mm_per_s": 1.58}, "ground_state": {"method": "r²SCAN+rVV10", "program": "dft", "energy_above_hull_meV_per_atom": 0, "magnetic_order": "none"}, "notes_on_the_results": {"notes": ["By Löwdin's projections, Sn1's valence shell holds 1.24 s and 2.21 p electrons, of which the p orbital along the axis of Vzz holds 0.73 electrons, and the two across it 0.74 each on average; Sn2's valence shell holds 1.24 s and 2.21 p electrons, of which the p orbital along the axis of Vzz holds 0.74 electrons, and the two across it 0.73 each on average. These counts move charge from anions to cations, so they compare only between sites with like neighbours, and to about 0.03 electron. So small an imbalance says little about the gradient. In a few test crystals an s electron was worth about +3.6 mm/s of shift, and a p electron −0.4."]}, "run_times": {"this_property": ["r²SCAN+rVV10 single point with electric field gradients (8 atoms, 200 k-points): 29 s on 4 vCPUs (Intel Xeon).", "r²SCAN+rVV10 single point (8 atoms, 200 k-points): 29 s on 4 vCPUs (Intel Xeon).", "Together these used 3.9 vCPU-minutes."]}}